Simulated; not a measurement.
{"formula": "LiFeP", "space_group": "P4/nmm", "property": "altermagnetism and spin splitting", "method": {"name": "r²SCAN", "program": "dft", "known_error": "Its classing of a given order agreed with a second analysis for all 137 antiferromagnets in our tests, so it is as sure as the calculated order and structure."}, "notes": ["In the calculated order, spins are opposed in half of the Fe–Fe pairs at 2.64 Å and in all at 3.73 Å. The real crystal's pattern can be another.", "The remaining notes are on the crystal's structure and ground state.", "In square sheets of Fe in tetrahedra, r²SCAN gives moments that are too large, and often a gap. Real crystals with such sheets are mostly metals, with smaller moments or, as in FeSe and LiFeAs, no magnetic order.", "r²SCAN can give a metal moments that are too large, or that the real one lacks, and can choose the wrong order."], "caution": "The crystal's structure or ground state is in some doubt; see the notes after the results.", "values": {"is_altermagnet": false, "largest_spin_moment_within_a_sphere_μB": 2.37}, "structure": {"origin_choice": 2, "cell": {"a": 3.733, "c": 6.026}, "sites": [["Li", "2c", 0.25, 0.25, 0.349], ["Fe", "2a", 0.75, 0.25, 0], ["P", "2c", 0.25, 0.25, 0.7783]], "relaxed_in": "r²SCAN", "starting_structure": "a calculated one from the Materials Project"}, "ground_state": {"method": "r²SCAN", "program": "dft", "energy_above_hull_meV_per_atom": 0, "magnetic_order": "antiferromagnetic"}, "notes_on_the_results": {"notes": ["It isn't an altermagnet, since a translation takes one spin's atoms to the other's, which makes the two spins' bands the same at every k-point. None of the orders that were searched is one.", "The remaining notes are on the crystal's structure and ground state.", "Learned potentials relaxed some other structures of this formula and put them higher, and DFT didn't calculate them, so one may still be lower.", "In its magnetic order, a distortion strains the crystal by up to 1.5%, which is averaged out in the structure that is given."]}}